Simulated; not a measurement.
{"formula": "Sn3Se2Cl2", "space_group": "C2/m", "property": "electric field gradients and quadrupole couplings", "method": {"name": "r²SCAN+rVV10", "program": "dft", "known_error": "In our tests on 74 crystals, 83 quadrupole couplings of various elements lay typically 10% from the measured ones, and within 25% four times in five, though small ones can be far off."}, "notes": ["The gradients are for atoms at rest. Vzz is the tensor's principal value of largest size. A coupling is the size of eQVzz/h, for the isotope's tabulated quadrupole moment Q (Stone, IAEA, INDC(NDS)-0833, 2021). A site's number counts its element's sites in the structure's order.", "Spin–orbit coupling is left out, which can move the gradients at and beside Sn. In our tests it moved some heavy elements' by next to nothing, and Bi's in Bi₂Se₃ by over half."], "caution": "Some of these results are doubtful; see the notes after them.", "values": {"sites": {"Sn1": {"Vzz_1e21_V_per_m2": -6.71, "asymmetry": 0.23}, "Sn2": {"Vzz_1e21_V_per_m2": -13.3, "asymmetry": 0.85}, "Se": {"Vzz_1e21_V_per_m2": -5.66, "asymmetry": 0.67}, "Cl": {"Vzz_1e21_V_per_m2": -5.09, "asymmetry": 0.11, "Vzz_axis": "at 83° to its shortest bond (to Sn)", "isotope": "35Cl", "quadrupole_coupling_size_MHz": 10.1, "highest_NQR_line_MHz": 5.04}}}, "structure": {"cell": {"a": 15.791, "b": 4.078, "c": 6.29, "beta": 100.82}, "sites": [["Sn", "2a", 0, 0, 0], ["Sn", "4i", 0.2529, 0, 0.7786], ["Se", "4i", 0.1521, 0, 0.3595], ["Cl", "4i", 0.4172, 0, 0.1945]], "relaxed_in": "r²SCAN+rVV10", "starting_structure": "a calculated one from the Alexandria database"}, "ground_state": {"method": "r²SCAN+rVV10", "program": "dft", "energy_above_hull_meV_per_atom": 54, "magnetic_order": "none"}, "notes_on_the_results": {"notes": ["By Löwdin's projections, Cl's p orbital along the axis of Vzz holds 1.89 electrons, and the two across it 1.78 each on average. These counts move charge from anions to cations, so they compare only between sites with like neighbours, and to about 0.03 electron. In our tests an imbalance of under 0.2 electron followed the gradient poorly.", "Where the asymmetry is near 1, Vzz's sign and axis say little.", "The remaining notes are on the crystal's structure and ground state.", "At its size, the gap in r²SCAN+rVV10 is typically 20 to 40% too narrow, by our tests, and can be under half the real one."]}, "run_times": {"this_property": ["r²SCAN+rVV10 single point with electric field gradients (7 atoms, 200 k-points): 23 s on 4 vCPUs (Intel Xeon).", "r²SCAN+rVV10 single point (7 atoms, 200 k-points): 42 s on 4 vCPUs (Intel Xeon).", "Together these used 4.3 vCPU-minutes."]}}